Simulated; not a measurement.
{"formula": "LuVO4", "space_group": "I4_1/amd", "property": "the band gap in LAK, TASK, mTASK or HLE17, semilocal stand-ins for a hybrid", "method": {"name": "a meta-GGA made for gaps, starting from the crystal as relaxed in r²SCAN", "program": "VASP 6.6.1", "settings": {"functional": "LAK"}, "run_in": "LAK", "in_general": "Each meta-GGA is self-consistent on the ground state's structure and magnetic order, without spin–orbit coupling. In our tests against measured gaps, mean errors for s–p semiconductors and wide-gap insulators were: TASK +0.1 and −0.5 eV, mTASK +0.4 and +0.5, LAK −0.2 and −2.4, HLE17 −0.3 and −1.7, and r²SCAN −0.6 and −2.5. All were low for oxides with empty d shells, and TASK averaged −0.7 in oxides and fluorides. VASP gives the levels, and our own scripts find the band edges. Any check in GPAW calls Libxc through a wrapper of our own for LAK and HLE17, and makes some of its PAW files afresh."}, "values": {"band_gap_in_LAK_in_eV": 3.45, "excess_of_the_least_direct_gap_over_the_band_gap_in_LAK_in_eV": 0}, "structure": {"origin_choice": 2, "cell": {"a": 7.016, "c": 6.215}, "sites": [["Lu", "4a", 0, 0.75, 0.125], ["V", "4b", 0, 0.25, 0.375], ["O", "16h", 0, 0.0631, 0.1996]], "relaxed_in": "r²SCAN", "starting_structure": "a measured one from the Crystallography Open Database"}, "notes_on_the_results": {"notes": ["Band gap in LAK, by VASP, on the structure that r²SCAN gave: 3.45 eV, direct, at Γ.", "Band gap in r²SCAN itself, by our DFT code in the ground state: 3.32 eV, direct, at Γ."]}, "run_times": {"this_calculation": ["VASP, LAK ground state and band-edge search (12 atoms, 4×4×4 k-mesh): 2.6 min on 16 vCPUs (Intel Xeon)."]}}